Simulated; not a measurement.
{"formula": "Pd2Au3Bi4", "space_group": "C2/m", "property": "electric field gradients and quadrupole couplings", "method": {"name": "r²SCAN", "program": "our DFT code", "known_error": "These runs use's own PAW data, which differ from the ground state's."}, "notes": ["Spin–orbit coupling is left out, which can move the gradients at and beside Au and Bi. In our tests it moved some heavy elements' by next to nothing, and Bi's in Bi₂Se₃ by over half."], "caution": "Some of these results are doubtful; see the notes after them.", "structure": {"cell": {"a": 15.526, "b": 4.286, "c": 6.703, "beta": 110.58}, "sites": [["Pd", "4i", 0.3902, 0, 0.0449], ["Au", "2a", 0, 0, 0], ["Au", "4i", 0.0926, 0, 0.6688], ["Bi", "4i", 0.227, 0, 0.1672], ["Bi", "4i", 0.421, 0, 0.6374]], "relaxed_in": "r²SCAN", "starting_structure": "a calculated one from the Alexandria database"}, "values": {"sites": {"Pd": {"Vzz_1e21_V_per_m2": -3.53, "asymmetry": 0.49, "isotope": "105Pd", "quadrupole_coupling_size_MHz": 56.4, "highest_NQR_line_MHz": 16.2}, "Au1": {"Vzz_1e21_V_per_m2": 18.8, "asymmetry": 0.11, "isotope": "197Au", "quadrupole_coupling_size_MHz": 249, "highest_NQR_line_MHz": 125}, "Au2": {"Vzz_1e21_V_per_m2": 8.53, "asymmetry": 0.67, "isotope": "197Au", "quadrupole_coupling_size_MHz": 113, "highest_NQR_line_MHz": 60.5}, "Bi1": {"Vzz_1e21_V_per_m2": 6.25, "asymmetry": 0.55, "Vzz_axis": "along a (towards a neighbouring Pd)", "isotope": "209Bi", "quadrupole_coupling_size_MHz": 63.8, "highest_NQR_line_MHz": 10.4}, "Bi2": {"Vzz_1e21_V_per_m2": -7.18, "asymmetry": 0.72, "Vzz_axis": "at 56° to its shortest bond (to Au)", "isotope": "209Bi", "quadrupole_coupling_size_MHz": 73.3, "highest_NQR_line_MHz": 11.7}}}, "ground_state": {"method": "r²SCAN", "program": "our DFT code", "energy_above_hull_meV_per_atom": 90, "magnetic_order": "none"}, "notes_on_the_results": {"notes": ["The gradients are for atoms at rest. Vzz is the tensor's principal value of largest size. A coupling is the size of eQVzz/h, for the isotope's tabulated quadrupole moment Q (Stone, IAEA, INDC(NDS)-0833, 2021, and for Bi arXiv:2503.19488). A site's number counts its element's sites in the structure's order.", "By Löwdin's projections in our DFT code, Bi1's p orbital along the axis of Vzz holds 1.02 electrons, and the two across it 1.03 each on average; Bi2's p orbital along the axis of Vzz holds 1.09 electrons, and the two across it 1.06 each on average. These counts move charge from anions to cations, so they compare only between sites with like neighbours, and to about 0.03 electron. In our tests an imbalance of under 0.2 electron followed the gradient poorly.", "The gradient at Pd is what is left of large parts that cancel. In our repeats of gradients over 0.3 × 10²¹ V/m² that passed our other checks, our DFT code's and VASP's sizes differed by over a quarter at 3 of 36 sites of Pd.", "The gradient at Au1 and Au2 is less sure than the known error says. Those of linear gold(I) were 11 to 38% too small, and those of square-planar gold(III) up to 1.9 mm/s off, most of all where the measured one is near zero.", "At Pd, Au1 and Au2, a coarser mesh of k-points may change the gradient by up to a quarter, or by 0.04 × 10²¹ V/m² where it is small."]}, "run_times": {"this_property": ["Our DFT code, r²SCAN single point with electric field gradients (9 atoms, 1,920 k-points): 3.4 min on 16 vCPUs (Intel Xeon).", "Our DFT code, r²SCAN single point with electric field gradients on a coarser k-mesh as a check (9 atoms, 1,024 k-points): 71 s on 16 vCPUs (Intel Xeon).", "Our DFT code, r²SCAN single point (9 atoms, 450 k-points): 21 s on 16 vCPUs (AMD EPYC).", "Together these used 79 vCPU-minutes."]}}